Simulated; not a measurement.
{"formula": "Ni3Ge2O5(OH)4", "space_group": "P31m", "property": "relaxed structure and formation energy", "method": {"name": "r²SCAN+U+rVV10 (U = 2.4 eV on Ni)", "program": "dft", "known_error": "On oxides and halides with a U in our tests, it missed measured formation enthalpies by 0.03 eV per atom and volumes by 2% on average. Its competing phases and elements may have used any of our builds. Put on one zero, their energies agreed within 0.13 meV per atom in nine of ten, but about one magnetic run in fifty ended in another state."}, "notes": ["A learned potential took the relaxation's first steps, and DFT finished it. No distortion of lower symmetry was looked for, except any that an order of spins or orbitals brings, so the crystal may be unstable against one.", "The hull is built from a list of measured and predicted phases of these elements, in the same method. Most of those were relaxed by a learned potential and then loosely by DFT, which in a few left the potential's cell as it was.", "The energies of the metals with a U, and of O₂, F₂ and Cl₂, each have a shift that is fitted to measured formation enthalpies.", "The formation energy leaves out zero-point energy, which matters with so much hydrogen.", "A label such as O1 counts that element's sites, in the structure's order.", "Our list of phases has no other structure of this formula, so none was compared.", "In our tests on oxides of divalent Mn or Ni, the gap in r²SCAN with a U was mostly too narrow, by up to 1.8 eV.", "r²SCAN+U+rVV10 can choose the wrong magnetic order, or give one to a crystal that really has none."], "caution": "Some of these results are doubtful; see the notes after them.", "values": {"formation_energy_eV_per_atom": -1.436, "energy_above_hull_meV_per_atom": 11, "band_gap_eV": 1.98, "gap_is_direct": true, "least_direct_gap_eV": 1.98, "density_g_per_cm3": 4.25, "volume_Å3_per_atom": 10.2, "magnetic_order": "ferromagnetic", "kind_of_order_is_decided_in_this_method": false, "net_moment_μB_per_formula_unit": 6.0, "dimensions_of_bonding": 2, "is_polar": true, "nearest_neighbours_Å": {"O–H": 0.96, "Ge–O": 1.72, "Ni–O": 2.03}, "neighbours": {"Ni": "6 O (3 at 2.03, 1 at 2.08 and 2 at 2.12 Å) [NiO₆ octahedron, angles 83 to 100°]", "Ge": "4 O (1 at 1.72 and 3 at 1.76 Å) [GeO₄ tetrahedron, angles 105 to 113°]", "O1 and O4": "1 H at 0.96 to 0.97 Å and 3 Ni at 2.03 to 2.08 Å", "O2": "1 Ge at 1.72 Å and 3 Ni at 2.12 Å", "O3": "2 Ge at 1.76 Å (123° apart)", "H1": "1 O at 0.96 Å, facing 3 O at 2.66 Å (O–H···O 124°)", "H2": "1 O at 0.97 Å, facing 1 O at 1.94 Å (O–H···O 170°)"}, "shortest_distances_of_other_pairs_Å": {"Ni–Ni": 3.08, "Ge–Ge": 3.1, "Ni–Ge": 3.36}, "lowest_mixture_of_other_formulas": [{"formula": "Ni2GeO4", "space_group": "Fd-3m", "share_of_atoms": 0.583, "formation_energy_eV_per_atom": -1.584, "structure_is_from": "the Materials Project"}, {"formula": "H2O", "space_group": "R-3", "share_of_atoms": 0.333, "formation_energy_eV_per_atom": -1.085, "structure_is_from": "the Materials Project"}, {"formula": "GeO2", "space_group": "P4_2/mnm", "share_of_atoms": 0.083, "formation_energy_eV_per_atom": -1.938, "structure_is_from": "the Materials Project"}], "energy_above_that_mixture_meV_per_atom": 11}, "structure": {"cell": {"a": 5.37, "c": 7.352}, "sites": [["Ni", "3c", 0.3309, 0, 0], ["Ge", "2b", "1/3", "2/3", 0.3859], ["O", "1a", 0, 0, 0.1475], ["O", "2b", "1/3", "2/3", 0.1526], ["O", "3c", 0.5888, 0, 0.4807], ["O", "3c", 0.6652, 0, 0.8705], ["H", "1a", 0, 0, 0.2785], ["H", "3c", 0.6607, 0, 0.7391]], "relaxed_in": "r²SCAN+U+rVV10 (U = 2.4 eV on Ni)", "before_relaxation": {"source": "a calculated one from the Open Quantum Materials Database", "space_group": "P31m", "cell": {"a": 5.303, "c": 7.219}, "sites": [["Ni", "3c", 0.3297, 0, 0], ["Ge", "2b", "1/3", "2/3", 0.3928], ["O", "1a", 0, 0, 0.1542], ["O", "2b", "1/3", "2/3", 0.1553], ["O", "3c", 0.6065, 0, 0.4905], ["O", "3c", 0.6649, 0, 0.869], ["H", "1a", 0, 0, 0.2888], ["H", "3c", 0.6599, 0, 0.7335]]}}, "notes_on_the_results": {"notes": ["Through its 6 O, Ni shares edges with 6 Ni, and corners with 2 Ge. Through its 4 O, Ge shares corners with 3 Ni and 3 Ge (Ge–O–Ge 123°).", "The strongest bonds, judged by their lengths, form layers, and the shortest contact between those is O–H at 1.94 Å. Between atoms other than H it is O–O at 2.90 Å.", "The formation energy is relative to Ni's fitted energy, diamond Ge, O₂'s fitted energy and H₂ molecules.", "The relaxed crystal is itself among the listed phases, one from OQMD.", "The magnetic order is undecided, since the lowest states are too close to rank with confidence.", "Occupations of the d shells' natural orbitals, out of 1 for each spin, with U = 2.4 eV on Ni: Ni, majority 1.00 × 5 and minority 1.00 × 3, 0.14, 0.13.", "The band gap is direct, at Γ. Both edges of the gap belong to the majority spin."]}, "run_times": {"relaxation_and_ground_state": ["The learned potential PET-OMat, first guess at the structure, which DFT may not use (18 atoms): 10 s on 4 vCPUs (Intel Xeon).", "r²SCAN+U+rVV10 single point, 10 runs: from 6 s (18 atoms, 48 k-points, light settings) to 46 s (36 atoms, 24 k-points, spin-polarised, light settings) on 4 vCPUs, summing to 3.4 min.", "r²SCAN+U+rVV10 single point, 2 runs (spin-polarised, light settings): 19 s (36 atoms, 24 k-points) and 20 s (72 atoms, 16 k-points) on 16 vCPUs (AMD EPYC).", "r²SCAN+U+rVV10 relaxation, 2 runs (18 atoms, spin-polarised): 40 s (192 k-points, 2 steps) and 1.7 min (48 k-points, 8 steps) on 4 vCPUs.", "r²SCAN+U+rVV10 relaxation (18 atoms, 245 k-points, spin-polarised, 2 steps): 4 s on one H100 GPU.", "r²SCAN+U+rVV10 relaxation (36 atoms, 96 k-points, spin-polarised, 2 steps): 61 s on 16 vCPUs (Intel Xeon).", "r²SCAN+U+rVV10 single point with band energies (18 atoms, 192 k-points, bands at 54 k-points, spin-polarised): 4 s on one H100 GPU.", "r²SCAN+U+rVV10 single point with band energies (18 atoms, 192 k-points, bands at 8 k-points, spin-polarised): 29 s on 4 vCPUs (AMD EPYC 9R45).", "Together these used 52 vCPU-minutes and 8 s of an H100."]}}